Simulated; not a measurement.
{"formula": "NaTlMn2I8", "space_group": "P-3", "property": "orbital make-up of the electronic states", "method": {"name": "r²SCAN+U+rVV10 (U = 1.7 eV on Mn), with Löwdin's projections of the states", "program": "our DFT code", "known_error": "In our tests on eleven compounds of Cr to Ni, VASP's U, which acts on other orbitals than our DFT code's, gave the d states 1 to 9 points more of the valence edge, in one made the lowest empty state another band's, and moved the d states' centre up by up to 0.4 eV and the anion's p down by up to 0.6 in the five where those were compared, while another choice of orbitals often changes a share by 10 to 60% of itself."}, "notes": ["Our DFT code projects the states on free atoms' orbitals, made orthogonal by Löwdin's method, and our own script averages over energy, so counts and shares are approximate.", "A shell's centre is the mean energy of the middle 80% of its filled states, over all its element's atoms, and its marks are the means around their 10% and 90% points. Its count includes its share of the bonds, so a formally empty shell has one too.", "Energies are from the Fermi level, and states are counted down to −12 eV, or −17 for Tl 6s, Tl 6p and I 5p. A shell may have gaps between its marks, so its centre is a mean and needn't be a level. Weight in a distant band can pull a mark far out, and the centre too.", "The U lowers the filled states of the shell that it acts on and raises the empty ones, so these figures depend on its size.", "Densities of states are of both spins, and are converged to about 5%, except beside narrow peaks and in dips. Those at the Fermi level are averaged over about 0.1 eV, so beside a steep edge they take in its tail.", "The rest of the states lies in shells that aren't named, such as most elements' outer s, or in no orbital, as between the atoms. Most metals' empty p shells aren't projected on, so their neighbours' counts and shares take in part of that weight.", "These states are calculated without spin–orbit coupling, which would split I 5p and Tl 6p.", "The remaining notes are on the crystal's structure and ground state.", "r²SCAN+U+rVV10 can choose the wrong magnetic order, or give one to a crystal that really has none."], "caution": "The crystal's structure or ground state is in some doubt; see the notes after the results.", "values": {"filled_shells": {"Tl 6s": {"electrons_per_atom": 2.0, "centre_eV": -4.63, "lower_mark_eV": -4.8, "upper_mark_eV": -2.8}, "Tl 6p": {"electrons_per_atom": 0.7, "centre_eV": null, "lower_mark_eV": null, "upper_mark_eV": -0.7}, "Mn 3d": {"electrons_per_atom": 5.3, "centre_eV": -3.69, "lower_mark_eV": -4.1, "upper_mark_eV": -1.4}, "I 5p": {"electrons_per_atom": 5.4, "centre_eV": -1.51, "lower_mark_eV": -3.2, "upper_mark_eV": -0.4}}, "states_at_the_fermi_level_per_eV_per_atom": 0.44, "mean_states_per_eV_per_atom_in_ranges_from_the_fermi_level": {"−1.5 to 0 eV": 1.4, "−0.3 to 0 eV": 0.84, "0 to 0.3 eV": 0.4, "0 to 1.5 eV": 0.11}, "shares_at_the_fermi_level_percent": {"I 5p": 91, "Mn 3d": 6, "the rest": 2}, "states_at_the_fermi_level_per_eV_per_atom_of_its_element": {"Tl 6s": 0.006, "Tl 6p": 0.022, "Mn 3d": 0.17, "I 5p": 0.6}}, "structure": {"cell": {"a": 7.045, "c": 10.978}, "sites": [["Na", "1a", 0, 0, 0], ["Tl", "1b", 0, 0, 0.5], ["Mn", "2d", "1/3", "2/3", 0.2618], ["I", "2d", "1/3", "2/3", 0.5038], ["I", "6g", 0.0299, 0.3417, 0.8113]], "relaxed_in": "r²SCAN+U+rVV10 (U = 1.7 eV on Mn)", "starting_structure": "a calculated one from the Alexandria database"}, "ground_state": {"method": "r²SCAN+U+rVV10", "program": "our DFT code", "energy_above_hull_meV_per_atom": 173, "magnetic_order": "ferromagnetic", "kind_of_order_is_decided_in_this_method": false}, "notes_on_the_results": {"notes": ["Part of Tl 6p lies far down, among the s bands, which pull its lower mark down to −11.9 eV, and can pull its centre too, which comes out at −2.95 eV, so neither is given as a value.", "Within 1.5 eV of the Fermi level the density of states, per eV and atom and averaged over about 0.1 eV, is highest (1.83) at −1.10 eV. It stays above half of that from −2.43 to −0.18 eV, which reaches beyond those 1.5 eV. Within 1.5 eV of the Fermi level it is lowest (0.000) at the upper end of that range.", "The remaining notes are on the crystal's structure and ground state.", "The magnetic order is undecided, since the lowest states are too close to rank with confidence.", "The Mn ions lie on a symmetry axis and, by a rough count from the net moment, may have their d level partly filled. Uniform strains that split it led to no clearly lower state, but no run started from a Jahn–Teller distortion that alternates from ion to ion. So r²SCAN+U+rVV10 could have missed a gap that needs such a distortion, or an order of the orbitals or charges.", "The electrons with a U may settle in several states, and this is the lowest that a search found in this cell.", "The crystal comes out as a metal with its U, which suits insulators: a U favours moments, and an order of charges or orbitals that would open a gap can be missed.", "Spin–orbit coupling takes the ground state's density of states at the Fermi level from 0.44 to 0.62 per eV per atom. So large a change may come from a sharp peak, and is then unreliable."]}, "run_times": {"this_property": ["Our DFT code, r²SCAN+U+rVV10 single point with density of states (12 atoms, 144 k-points, 726-point k-mesh for the density of states, spin-polarised): 2.6 min on 16 vCPUs (Intel Xeon)."]}}